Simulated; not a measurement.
{"formula": "La4MgZn3", "space_group": "Pmmm", "property": "Bader charges", "method": {"name": "r²SCAN, with Bader's analysis of the density", "program": "our DFT code", "known_error": "In our tests on over 100 crystals, our DFT code's and VASP's mean charges of an element differed by 0.01 e in the median, and by about 0.3 e at most, in perchlorates, where our DFT code's match a calculation with all the electrons."}, "notes": ["Sites are numbered by element in the order of the structure's list, and are given only where an element's atoms differ by 0.05 e or more.", "A Bader charge is not an oxidation state: in a salt it's usually smaller, and in an alloy it also counts how the atoms share the space.", "Our own script averages the atoms' charges, and gives any maximum of the density on a bond between two like atoms of a non-metal or metalloid to those atoms.", "Electrons between the atoms, as in an electride, count as an atom's unless the density has a maximum there."], "structure": {"cell": {"a": 3.807, "b": 5.379, "c": 10.752}, "sites": [["La", "1a", 0, 0, 0], ["La", "1c", 0, 0, 0.5], ["La", "2r", 0, 0.5, 0.262], ["Mg", "1f", 0.5, 0.5, 0], ["Zn", "1h", 0.5, 0.5, 0.5], ["Zn", "2s", 0.5, 0, 0.2423]], "relaxed_in": "r²SCAN", "starting_structure": "a calculated one from the Alexandria database"}, "values": {"mean_charges_e": {"La": 0.98, "Mg": -0.25, "Zn": -1.22}, "charges_of_unlike_sites_e": {"La1": 0.8, "La2": 1.11, "La3": 1.01}, "mean_basin_volumes_Å3": {"La": 27.5, "Mg": 23.7, "Zn": 28.9}}, "ground_state": {"method": "r²SCAN", "program": "our DFT code", "energy_above_hull_meV_per_atom": 16, "magnetic_order": "none"}, "run_times": {"this_property": ["Our DFT code, r²SCAN single point with Bader charges (8 atoms, 420 k-points, spin-polarised): 46 s on 16 vCPUs (AMD EPYC)."]}}